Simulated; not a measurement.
{"material": "amorphous Be₀.₅Si₀.₅O₁.₀₉N₀.₂₇ on Ge", "family": "amorphous insulators on silicon, germanium and other cubic channels", "design": {"channel": "Ge", "host": "Si", "guest": "Be", "share": 0.5, "nitrogen": 0.2}, "what": "one cell of amorphous Be₀.₅Si₀.₅O₁.₀₉N₀.₂₇", "formula": "Be28N16O60Si28", "method": "Quenched from the melt with the learned potential PET-MAD, which also gave the vibrations, and relaxed with its cell in r²SCAN (our DFT code). The gap with vibrations is from one snapshot, so its difference from the gap at rest is noisy. A gap is at Γ. It passes over one filled level for every 20 anions, and up to as many empty ones that are spread over fewer than ten atoms. The optical permittivity is from r²SCAN in VASP.", "check_against_measurements": {"summary": "This method failed its check, against internal photoemission from one group on 12 channels and photoemission from seven groups on silicon. Between channels, a change in the insulator's conduction edge over the channel's valence edge was 0.68 eV off (root mean square), where 0.5 was allowed and predicting no change gives 0.70. A change of insulator was 0.69 eV off for electrons, against 0.64, and 0.87 for holes, against 0.92. Without silica, both were about twice as far off as predicting no change. Against internal photoemission, the conduction edges of insulators other than silica lay 0.5 eV too low on silicon, on average, and 0.5 eV too high on germanium. Barriers for holes were 0.7 eV too high on average, and Al₂O₃'s and HfO₂'s on silicon 0.9 to 2.3 eV too high. Nine of the alloy channels weren't compared, SiGe among them. The channel's gap, which the barrier for electrons subtracts, is unchecked, as are the density, the permittivity and the bonds.", "properties": {}}, "caveats": ["By our own rule, a cell is partly crystallised if its cations' strongest Bragg peak is over half a perfect crystal's. Glassy ones have 0.15 to 0.4 of it, and some lie between.", "The hybrid's gaps of these glasses can miss those of real films by about 2 eV either way. Silica's is 9.9 eV against a measured 8.9 (Afanas'ev and Stesmans, 2000)."], "quench_ps": 13.8, "partly_crystallised": false, "density_g_cm3": 2.371, "optical_permittivity_zz": 2.62, "gap_ev": {"r2scan": 4.596, "hse06": 5.689, "dielectric_dependent_pbe0": 7.704, "dielectric_dependent_pbe0_with_vibrations": 7.382}, "cations": {"Be": {"anions_around": 3.321, "median_bond_angstrom": 1.607}, "Si": {"anions_around": 3.964, "median_bond_angstrom": 1.639}}, "largest_force_left_ev_angstrom": 0.058, "structure_from_learned_potential": {"lattice_angstrom": [[11.625, 0.0, 0.0], [0.0, 11.625, 0.0], [0.0, 0.0, 11.625]], "sites_fractional": [["Be", 0.9109, 0.2575, 0.5663], ["Be", 0.8741, 0.49, 0.4019], ["Si", 0.7946, 0.172, 0.3633], ["O", 0.0256, 0.6207, 0.1729], ["O", 0.9665, 0.5727, 0.9462], ["Be", 0.4832, 0.9938, 0.1923], ["Si", 0.9205, 0.6717, 0.4928], ["Be", 0.5368, 0.6267, 0.3297], ["Si", 0.3171, 0.1797, 0.4594], ["O", 0.5539, 0.9408, 0.4444], ["O", 0.9231, 0.5365, 0.5473], ["Be", 0.8749, 0.0942, 0.7208], ["O", 0.4058, 0.9384, 0.6283], ["O", 0.5629, 0.3587, 0.5166], ["O", 0.9095, 0.1272, 0.0114], ["N", 0.2778, 0.6271, 0.4275], ["N", 0.1134, 0.348, 0.3701], ["O", 0.9607, 0.1428, 0.6253], ["Si", 0.2767, 0.4674, 0.0774], ["O", 0.1761, 0.8617, 0.3696], ["Be", 0.6223, 0.5457, 0.7255], ["O", 0.5234, 0.0904, 0.2739], ["Si", 0.8128, 0.0283, 0.0097], ["O", 0.9198, 0.7522, 0.8048], ["O", 0.1282, 0.0462, 0.2523], ["Be", 0.4955, 0.4788, 0.5115], ["O", 0.3122, 0.3438, 0.018], ["O", 0.8333, 0.9378, 0.1158], ["O", 0.1521, 0.4951, 0.0352], ["Si", 0.353, 0.5667, 0.3149], ["N", 0.5918, 0.787, 0.6199], ["Si", 0.5877, 0.7735, 0.7607], ["O", 0.2594, 0.6591, 0.66], ["Be", 0.4649, 0.2011, 0.7825], ["O", 0.0142, 0.3533, 0.602], ["O", 0.4727, 0.522, 0.3864], ["Si", 0.0192, 0.0166, 0.602], ["Si", 0.6173, 0.8462, 0.3452], ["O", 0.405, 0.4965, 0.609], ["O", 0.6647, 0.4568, 0.1879], ["Be", 0.427, 0.8078, 0.192], ["Be", 0.7046, 0.5489, 0.0947], ["O", 0.8052, 0.7289, 0.545], ["O", 0.7661, 0.3231, 0.6113], ["Si", 0.8495, 0.9413, 0.2511], ["Be", 0.5687, 0.3309, 0.866], ["O", 0.9594, 0.8631, 0.2863], ["O", 0.1485, 0.9815, 0.615], ["O", 0.1875, 0.4635, 0.566], ["Be", 0.4075, 0.1114, 0.9444], ["Si", 0.464, 0.6413, 0.0822], ["Be", 0.1673, 0.6492, 0.7475], ["O", 0.7489, 0.5004, 0.955], ["Be", 0.2224, 0.2344, 0.0459], ["Si", 0.2377, 0.338, 0.2889], ["Be", 0.5282, 0.2443, 0.5732], ["O", 0.5857, 0.5972, 0.0329], ["Be", 0.628, 0.5465, 0.9099], ["N", 0.648, 0.5502, 0.5867], ["N", 0.8959, 0.4403, 0.2664], ["Si", 0.2839, 0.5637, 0.5641], ["O", 0.4094, 0.0782, 0.8081], ["O", 0.9823, 0.9729, 0.4753], ["Be", 0.1049, 0.1684, 0.216], ["N", 0.2913, 0.4635, 0.2286], ["O", 0.0564, 0.5736, 0.7303], ["Be", 0.704, 0.2287, 0.6973], ["O", 0.3424, 0.2793, 0.3624], ["O", 0.9951, 0.2448, 0.1847], ["Be", 0.5724, 0.1198, 0.0018], ["Be", 0.3896, 0.3127, 0.9181], ["O", 0.7761, 0.1524, 0.7652], ["Si", 0.8783, 0.4665, 0.9168], ["Be", 0.0056, 0.6602, 0.8469], ["O", 0.2876, 0.1123, 0.0172], ["N", 0.4356, 0.6609, 0.2295], ["O", 0.7446, 0.891, 0.327], ["Si", 0.9779, 0.4764, 0.67], ["O", 0.1048, 0.2361, 0.9869], ["N", 0.5059, 0.2272, 0.9319], ["O", 0.737, 0.2574, 0.2688], ["O", 0.1408, 0.7159, 0.8619], ["Si", 0.1795, 0.8524, 0.8845], ["O", 0.641, 0.6568, 0.8071], ["N", 0.4674, 0.0036, 0.0334], ["O", 0.746, 0.4391, 0.412], ["N", 0.225, 0.2274, 0.554], ["O", 0.2375, 0.8845, 0.0083], ["O", 0.2976, 0.051, 0.4056], ["Si", 0.7537, 0.3939, 0.2669], ["Be", 0.4428, 0.4296, 0.7368], ["O", 0.6822, 0.128, 0.4408], ["N", 0.5658, 0.4544, 0.8099], ["Si", 0.0341, 0.8665, 0.4023], ["Si", 0.6676, 0.6906, 0.5352], ["Si", 0.1428, 0.3382, 0.5179], ["O", 0.3828, 0.3221, 0.7844], ["O", 0.8829, 0.6247, 0.3641], ["O", 0.8587, 0.0718, 0.295], ["Si", 0.2367, 0.9784, 0.3035], ["Si", 0.3184, 0.9833, 0.0664], ["O", 0.3661, 0.5623, 0.0257], ["O", 0.464, 0.1531, 0.4949], ["O", 0.2115, 0.2457, 0.1864], ["O", 0.4525, 0.7783, 0.0522], ["O", 0.5429, 0.8698, 0.2314], ["Si", 0.9333, 0.8853, 0.8272], ["O", 0.9291, 0.9631, 0.7043], ["Si", 0.5542, 0.0827, 0.4049], ["Si", 0.4074, 0.9428, 0.7725], ["O", 0.8891, 0.4449, 0.7746], ["Be", 0.4981, 0.8785, 0.9774], ["Be", 0.5094, 0.8863, 0.5637], ["O", 0.5685, 0.2205, 0.6938], ["N", 0.2753, 0.8892, 0.7853], ["Si", 0.9036, 0.5879, 0.2223], ["O", 0.0569, 0.9198, 0.8818], ["N", 0.044, 0.7418, 0.4787], ["Be", 0.9983, 0.3411, 0.2829], ["O", 0.6891, 0.0816, 0.0192], ["Be", 0.2556, 0.9286, 0.6562], ["Be", 0.0523, 0.5701, 0.0549], ["Si", 0.6898, 0.4159, 0.5399], ["N", 0.6146, 0.7132, 0.4003], ["N", 0.3371, 0.9362, 0.2054], ["Be", 0.1764, 0.7224, 0.4275], ["N", 0.5168, 0.8667, 0.8379], ["O", 0.8865, 0.2433, 0.4366], ["O", 0.8299, 0.9448, 0.8975], ["O", 0.7964, 0.6283, 0.1499], ["O", 0.9101, 0.355, 0.9934], ["Si", 0.9808, 0.2431, 0.0397]]}, "structure_after_r2scan": {"lattice_angstrom": [[11.727, 0.123, 0.032], [0.123, 11.546, 0.027], [0.032, 0.027, 11.499]], "sites_fractional": [["Be", 0.9064, 0.2618, 0.5634], ["Be", 0.8733, 0.4954, 0.4031], ["Si", 0.7928, 0.1737, 0.3595], ["O", 0.0258, 0.6207, 0.1725], ["O", 0.9646, 0.5755, 0.9461], ["Be", 0.4833, 0.9908, 0.1902], ["Si", 0.92, 0.6761, 0.4926], ["Be", 0.5373, 0.6184, 0.3274], ["Si", 0.3185, 0.1785, 0.4613], ["O", 0.557, 0.9388, 0.4421], ["O", 0.9244, 0.5398, 0.547], ["Be", 0.8759, 0.0995, 0.7238], ["O", 0.4046, 0.9396, 0.6258], ["O", 0.5691, 0.3552, 0.5159], ["O", 0.906, 0.1279, 0.0138], ["N", 0.2774, 0.6244, 0.4282], ["N", 0.1119, 0.3465, 0.3718], ["O", 0.9566, 0.147, 0.6237], ["Si", 0.2769, 0.4687, 0.0726], ["O", 0.1765, 0.8617, 0.3725], ["Be", 0.6267, 0.543, 0.7301], ["O", 0.5252, 0.0887, 0.2687], ["Si", 0.8115, 0.0288, 0.01], ["O", 0.9213, 0.7542, 0.8006], ["O", 0.129, 0.0469, 0.2559], ["Be", 0.4811, 0.4564, 0.4991], ["O", 0.3068, 0.3427, 0.0128], ["O", 0.8363, 0.9324, 0.1123], ["O", 0.1573, 0.5072, 0.0253], ["Si", 0.3505, 0.565, 0.3122], ["N", 0.5909, 0.7861, 0.6196], ["Si", 0.5857, 0.7725, 0.7613], ["O", 0.2621, 0.6542, 0.6635], ["Be", 0.473, 0.2015, 0.782], ["O", 0.014, 0.3541, 0.6018], ["O", 0.4696, 0.5124, 0.3797], ["Si", 0.0168, 0.0202, 0.5998], ["Si", 0.6185, 0.8396, 0.3422], ["O", 0.4063, 0.4887, 0.6048], ["O", 0.6637, 0.4691, 0.1944], ["Be", 0.4247, 0.8067, 0.1928], ["Be", 0.7057, 0.5566, 0.0962], ["O", 0.8037, 0.7337, 0.5433], ["O", 0.769, 0.3197, 0.6104], ["Si", 0.8487, 0.937, 0.2492], ["Be", 0.572, 0.3347, 0.8865], ["O", 0.9617, 0.8622, 0.285], ["O", 0.1452, 0.9822, 0.6099], ["O", 0.1883, 0.4613, 0.5677], ["Be", 0.4093, 0.1116, 0.9451], ["Si", 0.4626, 0.6406, 0.0814], ["Be", 0.1687, 0.6464, 0.75], ["O", 0.7492, 0.5022, 0.9578], ["Be", 0.2205, 0.2338, 0.0443], ["Si", 0.2347, 0.3386, 0.2887], ["Be", 0.539, 0.236, 0.5687], ["O", 0.5868, 0.6022, 0.0345], ["Be", 0.6285, 0.5485, 0.9126], ["N", 0.6602, 0.5504, 0.5952], ["N", 0.8947, 0.4433, 0.267], ["Si", 0.2844, 0.5593, 0.5651], ["O", 0.412, 0.0805, 0.8081], ["O", 0.9791, 0.9763, 0.4727], ["Be", 0.1052, 0.1697, 0.2179], ["N", 0.2873, 0.4638, 0.2251], ["O", 0.0581, 0.5731, 0.7311], ["Be", 0.7066, 0.2293, 0.7028], ["O", 0.3408, 0.281, 0.3637], ["O", 0.9934, 0.2436, 0.1883], ["Be", 0.5701, 0.1176, 0.0085], ["Be", 0.3878, 0.3108, 0.9142], ["O", 0.7809, 0.1589, 0.7768], ["Si", 0.8783, 0.4697, 0.9181], ["Be", 0.0059, 0.6611, 0.8445], ["O", 0.288, 0.1127, 0.0155], ["N", 0.4333, 0.6593, 0.2292], ["O", 0.7446, 0.8835, 0.3228], ["Si", 0.9788, 0.4783, 0.6701], ["O", 0.1021, 0.2325, 0.9894], ["N", 0.5057, 0.2268, 0.9366], ["O", 0.7354, 0.2631, 0.2661], ["O", 0.1405, 0.7181, 0.8618], ["Si", 0.1779, 0.8552, 0.8846], ["O", 0.6397, 0.6556, 0.8111], ["N", 0.4669, 0.0027, 0.0348], ["O", 0.7468, 0.4436, 0.414], ["N", 0.2256, 0.2243, 0.5575], ["O", 0.2357, 0.8859, 0.0096], ["O", 0.3011, 0.0495, 0.4068], ["Si", 0.7539, 0.4, 0.2692], ["Be", 0.448, 0.4256, 0.7363], ["O", 0.6808, 0.1295, 0.438], ["N", 0.568, 0.4512, 0.8145], ["Si", 0.0348, 0.8682, 0.4023], ["Si", 0.6695, 0.6883, 0.5364], ["Si", 0.1429, 0.3365, 0.5204], ["O", 0.3861, 0.3198, 0.7802], ["O", 0.8833, 0.6299, 0.3629], ["O", 0.8519, 0.0694, 0.2904], ["Si", 0.2376, 0.9779, 0.3061], ["Si", 0.3177, 0.9826, 0.0664], ["O", 0.3729, 0.5566, 0.0222], ["O", 0.4661, 0.1521, 0.492], ["O", 0.2101, 0.2458, 0.1863], ["O", 0.4465, 0.7779, 0.051], ["O", 0.5424, 0.8645, 0.229], ["Si", 0.933, 0.8873, 0.8266], ["O", 0.9296, 0.9668, 0.7039], ["Si", 0.5561, 0.0807, 0.4007], ["Si", 0.4049, 0.9451, 0.7717], ["O", 0.8885, 0.4492, 0.7747], ["Be", 0.4972, 0.8771, 0.978], ["Be", 0.51, 0.8874, 0.563], ["O", 0.5751, 0.2106, 0.6901], ["N", 0.2728, 0.8955, 0.785], ["Si", 0.9038, 0.5906, 0.221], ["O", 0.0538, 0.9215, 0.8839], ["N", 0.0435, 0.7431, 0.4809], ["Be", 0.9936, 0.3385, 0.2898], ["O", 0.6876, 0.0809, 0.0263], ["Be", 0.2539, 0.9353, 0.6544], ["Be", 0.053, 0.5746, 0.0518], ["Si", 0.6917, 0.4175, 0.5428], ["N", 0.614, 0.7057, 0.3991], ["N", 0.3371, 0.9346, 0.2067], ["Be", 0.1759, 0.7215, 0.4316], ["N", 0.5132, 0.8666, 0.8378], ["O", 0.8862, 0.2441, 0.4305], ["O", 0.8278, 0.9472, 0.8953], ["O", 0.7983, 0.6348, 0.1473], ["O", 0.911, 0.3573, 0.9958], ["Si", 0.9784, 0.2414, 0.0423]]}, "run_times": ["r²SCAN and HSE06 on the channel's crystal in our DFT code (8 atoms): 44 s on 16 vCPUs (Intel Xeon).", "melt, quench and vibrations of the glass with PET-MAD, 6 runs (132 atoms): 3,693 to 4,147 s each on 4 vCPUs (AMD EPYC).", "r²SCAN relaxation of the glass in our DFT code, 6 runs (132 atoms): 195 to 330 s each on 16 vCPUs (AMD EPYC, Intel Xeon).", "levels of the glass in our DFT code, once with HSE06 and twice with dielectric-dependent PBE0, 6 runs (132 atoms): 140 to 276 s each on 16 vCPUs (AMD EPYC, Intel Xeon).", "melt and quench of the insulator on the channel with PET-MAD, 10 runs (268 atoms): 1,279 to 1,551 s each on 16 vCPUs (AMD EPYC).", "r²SCAN relaxation of the stack in our DFT code, 10 runs (268 atoms): 266 to 785 s each on 16 vCPUs (AMD EPYC, Intel Xeon)."]}